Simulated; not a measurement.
{"formula": "Cs3RbK2I6", "space_group": "C2/m", "property": "relaxed structure and formation energy", "method": {"name": "r²SCAN+rVV10", "program": "our DFT code"}, "notes": ["A learned potential took the relaxation's first steps, and DFT finished it. No distortion of lower symmetry was looked for, except any that an order of spins or orbitals brings, so the crystal may be unstable against one.", "The values with spin–orbit coupling rest on a further run, with no atom moved. All the others leave it out. In our tests on six compounds, our DFT code and VASP differed by 0.01 eV per atom on average in the coupling's effect on the formation energy.", "The hull is built from a list of measured and predicted phases of these elements, in the same method. Most of those were relaxed by a learned potential and then loosely by DFT, which in a few left the potential's cell as it was.", "A label such as Cs1 counts that element's sites, in the structure's order.", "The formation energy is relative to bcc Cs, bcc Rb, bcc K and solid I₂.", "Our list of phases has no other structure of this formula, so none was compared.", "The gap of a halide in r²SCAN+rVV10 is typically 25 to 35% too narrow, by our tests.", "With spin–orbit coupling a gap in r²SCAN+rVV10 is usually too narrow, so it needn't be nearer the real one than the gap without."], "structure": {"cell": {"a": 22.839, "b": 5.198, "c": 10.501, "beta": 104.07}, "sites": [["Cs", "2a", 0, 0, 0], ["Cs", "4i", 0.3349, 0, 0.6672], ["Rb", "2c", 0, 0, 0.5], ["K", "4i", 0.3319, 0, 0.1645], ["I", "4i", 0.1644, 0, 0.6007], ["I", "4i", 0.1721, 0, 0.0693], ["I", "4i", 0.4924, 0, 0.256]], "relaxed_in": "r²SCAN+rVV10", "before_relaxation": {"source": "a calculated one from the Alexandria database", "space_group": "C2/m", "cell": {"a": 23.302, "b": 5.335, "c": 10.696, "beta": 103.44}, "sites": [["Cs", "2a", 0, 0, 0], ["Cs", "4i", 0.3342, 0, 0.6683], ["Rb", "2c", 0, 0, 0.5], ["K", "4i", 0.3325, 0, 0.1668], ["I", "4i", 0.1646, 0, 0.5977], ["I", "4i", 0.172, 0, 0.0691], ["I", "4i", 0.4937, 0, 0.2555]]}}, "values": {"formation_energy_eV_per_atom": -1.724, "energy_above_hull_meV_per_atom": 27, "cohesive_energy_eV_per_atom": 2.87, "band_gap_eV": 4.42, "gap_is_direct": true, "least_direct_gap_eV": 4.42, "density_g_per_cm3": 3.64, "volume_Å3_per_atom": 50.38, "magnetic_order": "none", "formation_energy_with_spin_orbit_eV_per_atom": -1.71, "band_gap_with_spin_orbit_eV": 4.11, "least_direct_gap_with_spin_orbit_eV": 4.11, "dimensions_of_bonding": 3, "is_polar": false, "nearest_neighbours_Å": {"K–I": 3.54, "Rb–I": 3.62, "Cs–I": 3.77}, "neighbours": {"Cs1": "6 I (4 at 3.77 and 2 at 3.82 Å) [CsI₆ octahedron, angles 85 to 95°]", "Cs2": "6 I (1 at 3.79 and 5 at 3.83 Å) [CsI₆ octahedron, angles 85 to 95°]", "Rb": "6 I (4 at 3.62 and 2 at 3.64 Å) [RbI₆ octahedron, angles 86 to 94°]", "K": "6 I (1 at 3.54, 3 at 3.56 and 2 at 3.57 Å) [KI₆ octahedron, angles 86 to 94°]", "I1": "2 K at 3.57 Å, 1 Rb at 3.64 Å and 3 Cs (1 at 3.79 and 2 at 3.83 Å)", "I2": "3 K (1 at 3.54 and 2 at 3.56 Å) and 3 Cs (1 at 3.82 and 2 at 3.83 Å)", "I3": "1 K at 3.56 Å, 2 Rb at 3.62 Å and 3 Cs (2 at 3.77 and 1 at 3.83 Å)"}, "lowest_mixture_of_other_formulas": [{"formula": "CsI", "space_group": "Pm-3m", "share_of_atoms": 0.5, "formation_energy_eV_per_atom": -1.802, "structure_is_from": "the Materials Project"}, {"formula": "KI", "space_group": "Fm-3m", "share_of_atoms": 0.333, "formation_energy_eV_per_atom": -1.693, "structure_is_from": "the Materials Project"}, {"formula": "RbI", "space_group": "Fm-3m", "share_of_atoms": 0.167, "formation_energy_eV_per_atom": -1.71, "structure_is_from": "the Materials Project"}], "energy_above_that_mixture_meV_per_atom": 27}, "notes_on_the_results": {"notes": ["No moments survive from a start with parallel spins.", "The band gap is direct, at Γ."], "on_the_method": {"known_error": "On compounds with a large volume per atom in our tests, it missed measured formation enthalpies by 0.06 eV per atom and volumes by 1.7% on average. Its competing phases and elements may have used any of our builds. Put on one zero, their energies agreed within 0.13 meV per atom in nine of ten, but about one magnetic run in fifty ended in another state."}}, "run_times": {"relaxation_and_ground_state": ["The learned potential PET-MAD, first guess at the structure, which DFT may not use (12 atoms): 10 s on 4 vCPUs (AMD EPYC).", "Our DFT code, r²SCAN+rVV10 single point (12 atoms, 25 k-points, spin-polarised): 11 s on 16 vCPUs (Intel Xeon).", "Our DFT code, r²SCAN+rVV10 single point (12 atoms, 15 k-points): 14 s on 4 vCPUs (Intel Xeon).", "Our DFT code, r²SCAN+rVV10 relaxation, 2 runs (12 atoms): 7 s (25 k-points, 5 steps) and 17 s (80 k-points, 2 steps) on 16 vCPUs.", "Our DFT code, r²SCAN+rVV10 single point with band energies (12 atoms, 25 k-points, bands at 49 k-points): 21 s on 16 vCPUs (Intel Xeon).", "Our DFT code, r²SCAN+rVV10 single point with band energies (12 atoms, 25 k-points, bands at 5 k-points): 34 s on 4 vCPUs (Intel Xeon).", "Our DFT code, r²SCAN+rVV10+SOC single point with band energies, 2 runs (12 atoms, 15 k-points): 24 s (bands at 8 k-points) and 30 s (with a search for the band edges over many further k-points) on 16 vCPUs (Intel Xeon).", "Together these used 33 vCPU-minutes."]}}